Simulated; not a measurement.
{"formula": "Sr4MnPdO8", "space_group": "Cmmm", "property": "plasma frequency and Fermi velocity", "method": {"name": "r²SCAN+U (U = 1.7 eV on Mn)", "program": "The DFT code and BoltzTraP2 26.3.1", "known_error": "In our tests on 28 metals, its plasma frequencies missed the measured ones by 13% in the median and were mostly too high, most of all in the magnets Fe and FeSn, at 1.7 and 2.6 times the measured."}, "notes": ["BoltzTraP2 interpolated the bands from 1326 irreducible k-points. The sums over the Fermi surface are at 300 K, without spin–orbit coupling. The plasma frequency is Drude's, unscreened. All electrons are taken to have one mean free path λ, which isn't calculated. Correlations that make electrons heavier are left out.", "These figures depend on the U, and this method can leave a real Mott insulator metallic.", "These are the figures of the magnetic order that is given, and can change much with that order.", "The remaining notes are on the crystal's structure and ground state.", "r²SCAN+U can choose the wrong magnetic order, or give one to a crystal that really has none."], "caution": "Some of these results are doubtful; see the notes after them.", "structure": {"cell": {"a": 5.466, "b": 12.489, "c": 5.468}, "sites": [["Sr", "4i", 0, 0.3557, 0], ["Sr", "4j", 0, 0.1428, 0.5], ["Mn", "2a", 0, 0, 0], ["Pd", "2c", 0.5, 0, 0.5], ["O", "4i", 0, 0.1554, 0], ["O", "4j", 0, 0.3379, 0.5], ["O", "8o", 0.2445, 0, 0.2439]], "relaxed_in": "r²SCAN+U (U = 1.7 eV on Mn)", "starting_structure": "a calculated one, made by putting other elements into a structure from the Materials Project or the Crystallography Open Database and relaxing it with the learned potential PET-OMat"}, "values": {"plasma_frequency_eV": 1.14, "rms_fermi_velocity_1e5_m_per_s": 2.26, "resistivity_times_mean_free_path_1e-16_ohm_m2": 136, "lowest_plasma_frequency_eV": 0.37, "highest_plasma_frequency_eV": 1.38, "resistivity_times_mean_free_path_along_best_axis_1e-16_ohm_m2": 105, "resistivity_times_mean_free_path_along_worst_axis_1e-16_ohm_m2": 334, "spin_polarisation_of_current_percent": 74}, "ground_state": {"method": "r²SCAN+U", "program": "dft", "energy_above_hull_meV_per_atom": 22, "magnetic_order": "ferromagnetic", "kind_of_order_is_decided_in_this_method": false}, "notes_on_the_results": {"notes": ["The plasma frequency is 1.38 eV along a, 1.36 along c and 0.37 along b, with a root mean square of 1.14.", "The resistivity times λ is 105 × 10⁻¹⁶ Ω m² along c, 106 along a and 334 along b, with a harmonic mean of 136.", "The mean plasma frequency is 1.06 eV for the majority spin and 0.41 eV for the minority spin, which add in squares. In these sums the two spins have 0.03 and 0.10 states per eV and atom, with root-mean-square velocities of 4.75 and 0.90 × 10⁵ m/s. With one relaxation time, the current's spin polarisation is 74%, in favour of the majority spin.", "In this method it has few carriers, whose number rests on a slight overlap of the bands, so these figures are only rough.", "The remaining notes are on the crystal's structure and ground state.", "The magnetic order is undecided, since the lowest states are too close to rank with confidence.", "The crystal comes out as a metal with its U, which suits insulators: a U favours moments, and an order of charges or orbitals that would open a gap can be missed."]}, "run_times": {"this_property": ["r²SCAN+U single point with band energies, 8 runs (14 atoms, 480 k-points, spin-polarised): from 32 s (bands at 80 k-points) to 54 s (bands at 320 k-points) on 16 vCPUs (AMD EPYC), summing to 5.8 min.", "BoltzTraP2, band interpolation and Boltzmann transport, 4 runs (14 atoms): from 6 s (7 bands, 80 irreducible k-points) to 13 s (8 bands, 1,326 irreducible k-points) on 4 vCPUs, summing to 31 s.", "Together these used 95 vCPU-minutes."]}}